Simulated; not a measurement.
{"formula": "Ta2W5Mo", "space_group": "Pbam", "property": "relaxed structure and formation energy", "method": {"name": "r²SCAN", "program": "dft", "known_error": "On alloys and other crystals with few anions or none in our tests, it missed measured formation enthalpies by 0.05 eV per atom and volumes by 1.5% on average. Its competing phases and elements may have used any of our builds. Put on one zero, their energies agreed within 0.13 meV per atom in nine of ten, but about one magnetic run in fifty ended in another state."}, "notes": ["A learned potential took the relaxation's first steps, and DFT finished it. No distortion of lower symmetry was looked for, except any that an order of spins or orbitals brings, so the crystal may be unstable against one.", "The values with spin–orbit coupling rest on a further run, with no atom moved. All the others leave it out.", "The hull is built from a list of measured and predicted phases of these elements, in the same method. Most of those were relaxed by a learned potential and then loosely by DFT, which in a few left the potential's cell as it was.", "In our tests the cohesive energies of 22 transition metals missed by 0.4 eV per atom on average, and a compound carries its elements' errors in proportion.", "The states at the Fermi level are averaged over about 0.1 eV.", "A label such as W1 counts that element's sites, in the structure's order.", "The formation energy is relative to bcc Ta, bcc W and bcc Mo.", "Our list of phases has no other structure of this formula, so none was compared."], "structure": {"cell": {"a": 6.391, "b": 12.768, "c": 3.193}, "sites": [["Ta", "4g", 0.2474, 0.3757, 0], ["W", "2b", 0, 0, 0.5], ["W", "4g", 0.2488, 0.1252, 0], ["W", "4h", 0.002, 0.7505, 0.5], ["Mo", "2d", 0, 0.5, 0.5]], "relaxed_in": "r²SCAN", "before_relaxation": {"source": "a calculated one from the Alexandria database", "space_group": "Pbam", "cell": {"a": 6.419, "b": 12.838, "c": 3.211}, "sites": [["Ta", "4g", 0.2475, 0.3757, 0], ["W", "2b", 0, 0, 0.5], ["W", "4g", 0.2489, 0.1252, 0], ["W", "4h", 0.0017, 0.7505, 0.5], ["Mo", "2d", 0, 0.5, 0.5]]}}, "values": {"formation_energy_eV_per_atom": -0.101, "energy_above_hull_meV_per_atom": 13, "cohesive_energy_eV_per_atom": 7.77, "band_gap_eV": 0.0, "states_at_fermi_level_per_eV_per_atom": 0.36, "unenhanced_sommerfeld_coefficient_mJ_per_K2_per_mol_of_atoms": 0.85, "density_g_per_cm3": 17.55, "volume_Å3_per_atom": 16.29, "magnetic_order": "none", "formation_energy_with_spin_orbit_eV_per_atom": -0.099, "band_gap_with_spin_orbit_eV": 0.0, "states_at_fermi_level_with_spin_orbit_per_eV_per_atom": 0.36, "dimensions_of_bonding": 3, "is_polar": false, "nearest_neighbours_Å": {"Ta–Mo": 2.75, "W–W": 2.76}, "neighbours": {"Ta": "2 Mo at 2.75 Å, 10 W (6 at 2.77, 2 at 3.19 and 2 at 3.20 Å) and 2 Ta at 3.19 Å", "W1": "8 W (4 at 2.76 and 4 at 3.19 Å), 4 Ta at 2.77 Å and 2 Mo at 3.20 Å", "W2": "8 W (4 at 2.76, 2 at 2.77 and 2 at 3.19 Å), 2 Mo at 2.77 Å and 4 Ta (2 at 3.19 and 2 at 3.20 Å)", "W3": "9 W (4 at 2.76 to 2.77 and 5 at 3.19 to 3.20 Å), 4 Ta at 2.77 Å and 1 Mo at 3.20 Å", "Mo": "4 Ta at 2.75 Å, 8 W (4 at 2.77 and 4 at 3.20 Å) and 2 Mo at 3.19 Å"}, "lowest_mixture_of_other_formulas": [{"formula": "TaW5", "space_group": "Cmmm", "share_of_atoms": 0.583, "formation_energy_eV_per_atom": -0.076, "structure_is_from": "Alexandria"}, {"formula": "Ta3W2Mo3", "space_group": "Immm", "share_of_atoms": 0.333, "formation_energy_eV_per_atom": -0.181, "structure_is_by_analogy": true}, {"formula": "TaW2", "space_group": "I4/mmm", "share_of_atoms": 0.083, "formation_energy_eV_per_atom": -0.119, "structure_is_from": "OQMD"}], "energy_above_that_mixture_meV_per_atom": 13}, "notes_on_the_results": {"notes": ["The relaxed crystal is itself among the listed phases, one from Alexandria.", "No lower state came from starting with parallel spins."]}, "run_times": {"relaxation_and_ground_state": ["The learned potential PET-MAD, first guess at the structure, which DFT may not use (16 atoms): 17 s on 4 vCPUs (AMD EPYC).", "r²SCAN single point, 2 runs (16 atoms): 17 s (128 k-points, light settings) and 20 s (36 k-points, spin-polarised) on 4 vCPUs (AMD EPYC).", "r²SCAN single point, 3 runs (16 atoms): from 8 s (128 k-points, spin-polarised, light settings) to 21 s (360 k-points) on 16 vCPUs, summing to 42 s.", "r²SCAN relaxation, 2 runs (16 atoms): 16 s (128 k-points, 6 steps) and 28 s (360 k-points, 4 steps) on 16 vCPUs (Intel Xeon).", "r²SCAN single point with band energies (16 atoms, 180 k-points, bands at 187 k-points): 13 s on 16 vCPUs (AMD EPYC).", "r²SCAN single point with density of states (16 atoms, 135 k-points, 1,080-point k-mesh for the density of states): 12 s on 16 vCPUs (Intel Xeon).", "r²SCAN+SOC single point with density of states (16 atoms, 135 k-points, 1,080-point k-mesh for the density of states): 2.1 min on 16 vCPUs (Intel Xeon).", "Together these used 67 vCPU-minutes."]}}